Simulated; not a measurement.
{"formula": "Y4MgRuZn2", "space_group": "R-3m", "property": "optical response and colour of a metal", "method": {"name": "r²SCAN", "program": "dft", "known_error": "In our tests on 21 metals, its reflectance near 633 nm missed the measured one by 4 percentage points in the median, but by 19 to 28 in copper, TiN and AuAl₂, and in an earlier test by 38 in VN."}, "notes": ["The spectrum is that of independent particles, without local fields or spin–orbit coupling. The free electrons' damping isn't calculated, but taken as 0.1 eV. The transitions between bands are smeared by 0.1 eV, and their lifetimes, which would smooth peaks and dips, are left out.", "A reflectance is a flat surface's at normal incidence, and the colour is that of its mirror reflection in daylight. They and ε are means over polarisations. The film is free-standing and has that mean ε, and the sunlight is AM1.5G. The sphere is far smaller than the wavelength, and a value for a range is a mean over photon energy.", "The lowest plasmon is taken as the first energy at which ε₁ rises through zero with an ε₂ under 2, or under 5 if that zero is sharp. The strongest peak of energy loss can lie far higher. Over 8 eV ε₁ often grazes zero, so the plasmon can be many eV wide, and another zero could have counted. Its energy hasn't been tested against measurement."], "values": {"unscreened_plasma_energy_of_free_electrons_eV": 3.36, "least_unscreened_plasma_energy_over_polarisations_eV": 2.6, "polarisation_of_plasmon_and_onset": "across c", "lowest_plasmon_eV": 12.23, "interband_onset_eV": null, "reflectance_percent": {"450 nm": 52, "550 nm": 49, "633 nm": 49, "650 nm": 49}, "permittivity_at_633_nm": {"ε1": 1.8, "ε2": 17}, "interband_ε2": {"0.5 eV": 69, "0.75 eV": 45, "1 eV": 20, "1.25 eV": 16, "1.5 eV": 17, "2 eV": 17, "3 eV": 11, "5 eV": 6.5}, "colour_CIELAB": {"L*": 76, "a*": 1, "b*": -2, "C*": 2}, "sunlight_absorbed_by_an_opaque_piece_percent": 44, "daylight_through_a_10_nm_film_percent": 27, "width_of_hyperbolic_range_eV": 0.0, "absorption_of_a_small_sphere_in_water_um2_per_um3": {"400 to 700 nm": 17, "700 to 1350 nm": 7.6}, "mean_interband_ε2_from_800_to_2500_nm": 30}, "structure": {"cell": {"a": 5.055, "c": 24.741}, "sites": [["Y", "6c", 0, 0, 0.1329], ["Y", "6c", 0, 0, 0.3859], ["Mg", "3a", 0, 0, 0], ["Ru", "3b", 0, 0, 0.5], ["Zn", "6c", 0, 0, 0.2593]], "relaxed_in": "r²SCAN", "starting_structure": "a calculated one from the Alexandria database"}, "ground_state": {"method": "r²SCAN", "program": "dft", "energy_above_hull_meV_per_atom": 22, "magnetic_order": "none"}, "notes_on_the_results": {"notes": ["The free electrons' plasma energy is 3.36 eV (3.7 across c and 2.6 along c). The plasmon is given for light polarised across c, where the crystal conducts best. That polarisation's ε₁ first rises through zero at 1.73 eV, but with an ε₂ of 15 that is too damped to count as a plasmon. The lowest zero that is sharp, or has little loss, is the plasmon at 12.23 eV.", "For light polarised across c, the ε₂ of the transitions between bands is already over 1 at 0.3 eV, the lowest energy that is looked at, so no onset is given. A clear window, in which it stays under 1 just above the plasmon, is looked for only where the plasmon lies under 5 eV.", "At 633 nm, depending on the polarisation, it reflects 47% across c and 54% along c, a contrast of 8 points by the unrounded values.", "The absorption of a small sphere of it in water has no strong, clear peak between 0.5 and 5 eV, but rises to 83 μm² per μm³ by 5 eV. The sphere's plasmon needs ε₁ near −3.5 and a small ε₂.", "From 1.16 eV to 1.72 eV, ε₁ is negative for one polarisation and positive for another, and that is the widest of several such stretches. But to count as hyperbolic it has to be larger in size than ε₂ in both, and no such range is 0.05 eV wide. Within that stretch it comes nearest at 1.32 eV, where ε is −4.2 + 15i across c and 5.1 + 20i along c."]}, "run_times": {"this_property": ["r²SCAN single point with independent-particle optics (8 atoms, 392 k-points, 125 bands, k·p interpolation between the k-points): 68 s on 4 vCPUs (AMD EPYC)."]}}